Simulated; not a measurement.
{"material": "amorphous SiO₂/largely crystalline HfO₂ with an oxide layer of 50% In and 50% U", "family": "dipole layers between amorphous silica and largely crystalline hafnia", "design": {"dopant": "U", "codopant": "In", "share": 50}, "added_cations_1e14_per_cm2": {"In": 3.63, "U": 3.63}, "method": "Learned potentials made this structure. NEP89 quenched the two films, and PET-MAD relaxed them, and then, with every mass set to 25 u, melted the middle of the stack at 5000 K, held it at 3200 K for 4.5 ps, cooled it to 1400 K in 9 ps and then to 100 K, and relaxed it. r²SCAN at 500 eV (PAW, Γ point, dipole correction) then relaxed it for up to 12 steps, towards 0.12 eV/Å. Atoms tagged 0 stayed where the potentials put them, and those tagged 2 moved as one body. The undoped stacks' and crystalline oxides' values were calculated beforehand in the DFT code, with the same PAW files. A threshold shift is the vacuum step of a blank, which is the same stack with a layer of HfO₂, less this stack's.", "check_against_measurements": "This method missed its check: for six elements, differences between mean shifts were 0.32 V off, where 0.25 was allowed and predicting no change gives 0.44. That supports a large change's direction, and not its size. The other quantities are unchecked. No measured shift was compared for In. No measured shift was compared for U.", "limits": "There is no silicon channel, gate metal or fixed charge, and the layer was put at the interface by hand. The potentials have no explicit long-range electrostatics. PET-MAD's energies favour large dipoles more than r²SCAN's do, so it probably exaggerates differences between layers. The slab's free faces can set its gap. The melt's height is fixed by an assumed volume for each oxide, which the added thickness mostly repeats.", "note": "This is one small glass. Its step scatters from glass to glass by 0.6 to 1.2 V, depending on the layer, so only the mean of many is a prediction. A state's shares are as the DFT code divides it among the atoms, and another division would give other shares.", "zero_of_the_shifts": "The blank only adds HfO₂ to HfO₂, which should shift nothing, yet its vacuum step lies 0.26 ± 0.05 V from that of the stack with no layer, for an unknown cause. So the zero of these shifts is unsure by about that much, and those from the blank were mostly more negative than the measured ones. This layer's mean shift is negative from the blank and positive from the stack with no layer, so the calculation doesn't show which way it moves a threshold.", "threshold_shift_of_all_cells_V": {"mean": -0.14, "standard_error": 0.062, "cells": 125, "mean_from_the_stack_with_no_layer": 0.115}, "r2SCAN": {"vacuum_step_hafnia_less_silica_eV": -0.723, "slab_gap_eV": 1.466, "highest_filled_state_shares": {"O": 0.94, "Si": 0.0, "Hf": 0.04, "U": 0.0, "In": 0.01}, "lowest_empty_state_shares": {"O": 0.11, "Si": 0.0, "Hf": 0.0, "U": 0.89, "In": 0.0}, "threshold_shift_V": -1.099, "largest_force_left_eV_per_angstrom": 0.048, "dopants": {"In": {"effective_coordination_number": 4.94, "oxygen_bond_angstrom": 2.116, "share_of_its_oxygens_on_Si": 0.11, "share_of_its_oxygens_on_Hf": 0.58}, "U": {"effective_coordination_number": 4.05, "oxygen_bond_angstrom": 1.988, "share_of_its_oxygens_on_Si": 0.12, "share_of_its_oxygens_on_Hf": 0.31}}, "Si_O_Si_bridges": 46, "oxygens_on_one_Si": 4, "O_O_bonds": 0}, "structure_from_the_learned_potentials": {"cell_angstrom": [10.5, 10.5, 30.0], "elements": "O O Si O O O O O O Si Si Si Si O O Si O Si O O O Si Si O O Si O O Si O O O O Si O Si Si O O Si O O O O O O O O Si O O O Si O O O O Si Si Si Si O Si Si O O O O O Si O O Hf O O Hf O Hf Hf O O O Hf Hf O O Hf O Hf O Hf O O O Hf O Hf O O O O O Hf O O O O O O O O O O O O O O O O Hf O O Hf Hf O O O Hf O O Hf Hf O O O Hf O O Hf Hf O Hf Hf Hf O O U O In O In O O O O U O In O O O O U O U O O O O In", "tags": "11001001010010001110111011101010100111100110100101100101011000010011101021212121212121112222221211111221222211121111211111121122221122221221212211111111111111111111111111", "positions_angstrom": [[0.97, 2.902, 12.909], [4.427, 8.348, 9.998], [0.344, 5.976, 6.304], [9.718, 9.804, 5.492], [3.642, 4.056, 10.396], [4.152, 6.838, 7.991], [7.251, 0.693, 5.377], [9.974, 4.522, 11.084], [0.529, 8.757, 7.611], [6.934, 10.019, 11.483], [0.458, 9.596, 8.983], [3.5, 6.407, 6.564], [6.164, 5.651, 12.671], [6.832, 5.11, 6.854], [0.654, 3.058, 8.036], [5.507, 4.121, 6.722], [6.91, 10.298, 9.877], [9.518, 8.503, 11.225], [8.028, 5.442, 9.322], [6.113, 8.684, 7.996], [2.975, 2.037, 8.726], [4.209, 2.935, 9.308], [8.761, 5.569, 10.783], [4.323, 5.068, 6.107], [0.338, 8.76, 12.17], [1.772, 9.388, 11.677], [5.485, 4.212, 12.393], [5.189, 3.599, 8.23], [1.361, 2.004, 8.984], [5.562, 2.706, 5.85], [6.33, 1.549, 17.208], [8.28, 10.356, 7.58], [6.387, 6.411, 16.896], [6.818, 10.139, 8.263], [4.544, 0.043, 5.46], [2.182, 1.794, 13.051], [4.485, 3.267, 11.59], [5.529, 9.432, 12.026], [9.626, 9.328, 9.833], [5.759, 1.071, 6.014], [3.595, 9.379, 7.611], [6.363, 5.787, 14.29], [5.103, 2.194, 10.485], [9.48, 6.137, 7.234], [3.566, 2.49, 12.627], [8.721, 3.647, 7.584], [3.735, 7.748, 5.602], [1.691, 9.322, 10.04], [0.486, 8.895, 5.977], [1.028, 2.446, 10.481], [9.552, 6.959, 10.836], [1.92, 6.02, 6.782], [4.563, 8.34, 8.415], [9.173, 2.257, 11.787], [1.916, 9.595, 5.532], [7.619, 5.606, 11.942], [0.292, 7.362, 5.408], [4.543, 8.233, 11.599], [8.588, 1.419, 13.054], [8.717, 0.44, 6.109], [3.476, 9.358, 5.983], [0.119, 4.393, 5.825], [10.071, 3.192, 6.819], [0.019, 3.08, 11.573], [9.642, 1.796, 6.107], [0.574, 0.648, 8.607], [3.039, 8.49, 12.176], [1.958, 0.4, 12.239], [8.247, 2.366, 14.318], [8.234, 5.179, 7.721], [8.087, 8.897, 11.847], [5.866, 0.78, 7.61], [6.544, 5.872, 23.096], [3.003, 1.662, 17.241], [4.795, 6.986, 22.806], [8.068, 1.845, 16.233], [6.542, 4.499, 24.569], [4.804, 4.239, 20.446], [1.296, 3.209, 24.197], [6.518, 0.327, 20.976], [3.045, 4.5, 24.567], [8.317, 5.514, 18.972], [8.295, 8.459, 24.192], [3.195, 1.508, 19.318], [1.297, 9.714, 22.61], [10.077, 5.244, 14.701], [8.23, 4.2, 20.456], [1.539, 8.319, 18.617], [3.043, 5.872, 23.094], [3.044, 9.749, 24.568], [10.045, 0.626, 23.093], [10.044, 4.502, 24.569], [3.045, 2.059, 24.623], [6.545, 7.309, 24.621], [1.314, 9.538, 20.421], [1.296, 4.463, 22.613], [9.923, 6.799, 19.097], [10.22, 3.138, 20.34], [4.808, 2.75, 19.061], [5.666, 1.07, 14.588], [4.63, 5.409, 18.792], [8.293, 4.464, 22.614], [8.295, 3.208, 24.196], [6.592, 8.321, 20.766], [10.045, 2.061, 24.621], [3.044, 7.308, 24.619], [4.795, 1.737, 22.806], [10.045, 7.312, 24.62], [6.522, 3.065, 20.806], [4.77, 0.226, 19.034], [4.913, 3.562, 16.085], [8.293, 9.713, 22.608], [2.452, 1.527, 14.626], [10.032, 0.333, 20.947], [10.025, 6.38, 17.018], [1.301, 5.65, 18.966], [8.294, 6.988, 22.805], [3.086, 5.637, 20.945], [6.488, 5.544, 20.892], [6.489, 1.582, 19.335], [2.987, 8.334, 20.711], [8.232, 0.273, 19.036], [9.822, 1.514, 19.199], [6.544, 0.623, 23.096], [3.038, 0.349, 20.981], [8.664, 7.635, 14.896], [10.044, 9.752, 24.562], [1.296, 8.459, 24.193], [4.794, 9.71, 22.612], [1.296, 1.74, 22.806], [8.31, 9.359, 20.465], [1.261, 4.438, 20.554], [4.796, 4.461, 22.611], [6.545, 2.059, 24.622], [6.545, 9.75, 24.568], [4.795, 8.456, 24.195], [8.15, 2.768, 18.952], [8.294, 1.74, 22.805], [3.044, 0.623, 23.097], [3.101, 6.88, 19.221], [1.294, 6.989, 22.804], [4.846, 9.348, 20.516], [10.044, 5.874, 23.097], [4.796, 3.208, 24.195], [0.794, 10.065, 16.029], [3.071, 6.699, 17.026], [1.271, 5.67, 15.856], [9.908, 1.968, 17.172], [2.246, 8.774, 16.662], [9.712, 0.336, 13.436], [6.564, 6.858, 19.136], [5.183, 6.827, 12.103], [4.781, 7.993, 18.949], [1.264, 0.666, 19.031], [3.311, 5.3, 14.906], [4.788, 5.481, 16.159], [10.177, 8.317, 20.521], [1.129, 1.626, 16.189], [2.784, 3.136, 20.426], [1.274, 7.451, 15.196], [1.399, 3.884, 16.411], [7.24, 0.799, 12.384], [4.521, 1.243, 15.952], [3.926, 9.821, 16.139], [8.328, 5.909, 15.62], [7.97, 4.225, 16.28], [8.236, 10.496, 15.957], [10.004, 5.641, 20.938], [8.336, 8.054, 18.833], [9.647, 9.484, 14.941]]}, "structure_after_r2SCAN": {"cell_angstrom": [10.5, 10.5, 30.0], "elements": "O O Si O O O O O O Si Si Si Si O O Si O Si O O O Si Si O O Si O O Si O O O O Si O Si Si O O Si O O O O O O O O Si O O O Si O O O O Si Si Si Si O Si Si O O O O O Si O O Hf O O Hf O Hf Hf O O O Hf Hf O O Hf O Hf O Hf O O O Hf O Hf O O O O O Hf O O O O O O O O O O O O O O O O Hf O O Hf Hf O O O Hf O O Hf Hf O O O Hf O O Hf Hf O Hf Hf Hf O O U O In O In O O O O U O In O O O O U O U O O O O In", "tags": "11001001010010001110111011101010100111100110100101100101011000010011101021212121212121112222221211111221222211121111211111121122221122221221212211111111111111111111111111", "positions_angstrom": [[0.773, 2.889, 12.886], [4.374, 8.381, 9.987], [0.344, 5.976, 6.304], [9.718, 9.804, 5.492], [3.577, 4.051, 10.343], [4.152, 6.838, 7.991], [7.251, 0.693, 5.377], [9.8, 4.486, 11.092], [0.529, 8.757, 7.611], [6.865, 10.003, 11.484], [0.458, 9.596, 8.983], [3.5, 6.407, 6.564], [5.981, 5.619, 12.636], [6.832, 5.11, 6.854], [0.654, 3.058, 8.036], [5.507, 4.121, 6.722], [6.875, 10.297, 9.88], [9.463, 8.492, 11.206], [7.966, 5.455, 9.308], [6.113, 8.684, 7.996], [2.954, 2.024, 8.709], [4.182, 2.929, 9.282], [8.625, 5.567, 10.8], [4.323, 5.068, 6.107], [0.271, 8.754, 12.155], [1.703, 9.38, 11.672], [5.356, 4.16, 12.383], [5.189, 3.599, 8.23], [1.346, 2.006, 8.985], [5.562, 2.706, 5.85], [5.928, 1.55, 17.132], [8.28, 10.356, 7.58], [5.934, 6.515, 16.823], [6.818, 10.139, 8.263], [4.544, 0.043, 5.46], [2.0, 1.803, 13.003], [4.349, 3.242, 11.567], [5.487, 9.366, 12.037], [9.612, 9.287, 9.804], [5.759, 1.071, 6.014], [3.595, 9.379, 7.611], [6.056, 5.778, 14.268], [5.011, 2.17, 10.492], [9.48, 6.137, 7.234], [3.371, 2.521, 12.587], [8.721, 3.647, 7.584], [3.735, 7.748, 5.602], [1.672, 9.305, 10.04], [0.486, 8.895, 5.977], [0.964, 2.468, 10.469], [9.447, 6.935, 10.885], [1.92, 6.02, 6.782], [4.563, 8.34, 8.415], [9.063, 2.153, 11.693], [1.916, 9.595, 5.532], [7.451, 5.612, 11.932], [0.292, 7.362, 5.408], [4.457, 8.223, 11.58], [8.463, 1.423, 13.027], [8.717, 0.44, 6.109], [3.476, 9.358, 5.983], [0.119, 4.393, 5.825], [10.071, 3.192, 6.819], [-0.126, 3.043, 11.52], [9.642, 1.796, 6.107], [0.574, 0.648, 8.607], [2.971, 8.5, 12.181], [1.843, 0.402, 12.201], [8.09, 2.417, 14.244], [8.234, 5.179, 7.721], [8.053, 8.925, 11.843], [5.866, 0.78, 7.61], [6.064, 5.798, 23.009], [2.531, 1.606, 17.179], [4.316, 6.911, 22.718], [7.674, 1.866, 16.126], [6.063, 4.425, 24.481], [4.338, 4.178, 20.35], [0.817, 3.134, 24.109], [6.045, 0.27, 20.88], [2.566, 4.425, 24.48], [7.862, 5.467, 18.864], [7.816, 8.384, 24.105], [2.727, 1.45, 19.242], [0.818, 9.64, 22.522], [9.661, 5.291, 14.652], [7.775, 4.145, 20.357], [1.115, 8.288, 18.53], [2.564, 5.798, 23.007], [2.565, 9.675, 24.481], [9.566, 0.551, 23.005], [9.565, 4.428, 24.482], [2.566, 1.984, 24.536], [6.066, 7.234, 24.534], [0.851, 9.493, 20.353], [0.817, 4.389, 22.525], [9.473, 6.748, 19.05], [9.762, 3.087, 20.241], [4.346, 2.683, 18.987], [5.32, 1.206, 14.602], [4.167, 5.329, 18.628], [7.814, 4.389, 22.526], [7.816, 3.134, 24.109], [6.127, 8.281, 20.681], [9.566, 1.986, 24.533], [2.565, 7.234, 24.532], [4.316, 1.663, 22.719], [9.566, 7.237, 24.533], [6.066, 3.018, 20.715], [4.303, 0.172, 18.923], [4.387, 3.573, 16.068], [7.814, 9.639, 22.521], [2.19, 1.536, 14.586], [9.553, 0.28, 20.854], [9.623, 6.346, 16.95], [0.84, 5.618, 18.896], [7.815, 6.914, 22.718], [2.64, 5.568, 20.845], [6.002, 5.49, 20.778], [6.04, 1.534, 19.257], [2.512, 8.267, 20.644], [7.784, 0.227, 18.935], [9.377, 1.463, 19.105], [6.065, 0.548, 23.009], [2.582, 0.279, 20.892], [8.23, 7.664, 14.93], [9.565, 9.677, 24.475], [0.817, 8.384, 24.105], [4.315, 9.636, 22.524], [0.817, 1.666, 22.718], [7.85, 9.324, 20.38], [0.795, 4.378, 20.477], [4.316, 4.387, 22.523], [6.066, 1.984, 24.535], [6.066, 9.675, 24.48], [4.316, 8.382, 24.108], [7.7, 2.72, 18.86], [7.815, 1.665, 22.718], [2.565, 0.548, 23.009], [2.626, 6.834, 19.158], [0.815, 6.914, 22.717], [4.375, 9.303, 20.434], [9.564, 5.8, 23.009], [4.316, 3.133, 24.107], [0.416, 10.12, 16.049], [2.645, 6.697, 16.931], [0.871, 5.734, 15.732], [9.502, 2.013, 17.085], [1.881, 8.837, 16.641], [9.596, 0.372, 13.489], [6.114, 6.831, 19.074], [5.015, 6.773, 12.033], [4.31, 7.931, 18.883], [0.804, 0.611, 18.966], [2.981, 5.406, 14.814], [4.378, 5.488, 16.144], [9.726, 8.263, 20.441], [0.705, 1.686, 16.029], [2.304, 3.082, 20.32], [0.81, 7.536, 15.127], [1.041, 3.931, 16.229], [7.107, 0.779, 12.406], [4.126, 1.24, 15.948], [3.584, 9.776, 16.01], [7.91, 5.94, 15.633], [7.469, 4.232, 16.2], [7.869, 10.527, 15.825], [9.525, 5.578, 20.847], [7.89, 8.008, 18.757], [9.326, 9.456, 14.926]]}, "run_times": ["melt and quench of 2 cells with the learned potential PET-MAD, 64 runs (170 atoms): 2,720 to 5,560 s each on 4 vCPUs (AMD EPYC, Intel Xeon).", "r²SCAN relaxation, 128 runs (170 atoms): 458 to 3,159 s each on 16 vCPUs (AMD EPYC, Intel Xeon).", "HSE06 single point, 4 runs (170 atoms): 828 to 1,350 s each on 16 vCPUs (AMD EPYC, Intel Xeon)."]}